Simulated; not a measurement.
{"formula": "AgIO3", "space_group": "Pbca", "property": "relaxed structure and formation energy", "method": {"name": "r²SCAN+rVV10", "program": "our DFT code", "known_error": "On layered crystals in our tests, it missed measured formation enthalpies by 0.08 eV per atom and volumes by 1.9% on average. Its competing phases and elements may have used any of our builds. Put on one zero, their energies agreed within 0.13 meV per atom in nine of ten, but about one magnetic run in fifty ended in another state."}, "notes": ["A learned potential took the relaxation's first steps, and DFT finished it. No distortion of lower symmetry was looked for, except any that an order of spins or orbitals brings, so the crystal may be unstable against one.", "The values with spin–orbit coupling rest on a further run, with no atom moved. All the others leave it out. In our tests on six compounds, our DFT code and VASP differed by 0.01 eV per atom on average in the coupling's effect on the formation energy.", "The hull is built from a list of measured and predicted phases of these elements, in the same method. Most of those were relaxed by a learned potential and then loosely by DFT, which in a few left the potential's cell as it was.", "In our tests the cohesive energies of 22 transition metals missed by 0.4 eV per atom on average, and a compound carries its elements' errors in proportion.", "A label such as O1 counts that element's sites, in the structure's order.", "The formation energy is relative to fcc Ag, solid I₂ and O₂ molecules.", "r²SCAN+rVV10 puts Cu's and Ag's filled d levels too high, so such a compound's gap is typically 0.8 to 1.5 eV too narrow, and can close."], "values": {"formation_energy_eV_per_atom": -0.369, "energy_above_hull_meV_per_atom": 0, "cohesive_energy_eV_per_atom": 3.0, "band_gap_eV": 2.1, "gap_is_direct": false, "least_direct_gap_eV": 2.23, "density_g_per_cm3": 6.42, "volume_Å3_per_atom": 14.62, "magnetic_order": "none", "formation_energy_with_spin_orbit_eV_per_atom": -0.355, "band_gap_with_spin_orbit_eV": 2.04, "least_direct_gap_with_spin_orbit_eV": 2.13, "dimensions_of_bonding": 2, "is_polar": false, "nearest_neighbours_Å": {"I–O": 1.82, "Ag–O": 2.31}, "neighbours": {"Ag": "6 O (5 at 2.31 to 2.62 and 1 at 2.98 Å) and 3 Ag (1 at 2.83 and 2 at 3.16 Å) [1 more O at 3.25 Å]", "I": "3 O (1 at 1.82 and 2 at 1.84 Å) [IO₃ trigonal pyramid]", "O1": "1 I at 1.84 Å and 3 Ag (1 at 2.31, 1 at 2.39 and 1 at 2.53 Å)", "O2": "1 I at 1.84 Å and 3 Ag (1 at 2.38, 1 at 2.62 and 1 at 2.98 Å)", "O3": "1 I at 1.82 Å"}, "lowest_mixture_of_other_formulas": [{"formula": "AgI3O8", "space_group": "Pnc2", "share_of_atoms": 0.654, "formation_energy_eV_per_atom": -0.319, "structure_is_from": "the Materials Project"}, {"formula": "Ag5IO6", "space_group": "R-3c", "share_of_atoms": 0.327, "formation_energy_eV_per_atom": -0.307, "structure_is_from": "the Materials Project"}, {"formula": "AgI", "space_group": "P6_3mc", "share_of_atoms": 0.018, "formation_energy_eV_per_atom": -0.269, "structure_is_from": "the Materials Project"}], "energy_above_that_mixture_meV_per_atom": -55}, "measured": ["Measured on AgIO3 (Pca21): band gap 3.4 eV (approximate value).", "Measured on AgIO3 (orthorhombic, Pca21): density 5.89 g/cm³.", "Measured on AgIO3 (Pca21): formation enthalpy -42.02 kcal/mol (298 K).", "Measured on AgIO3 (Pca21): formation enthalpy -171.1 kJ/mol (298 K).", "Measured on AgIO3 (Pca21): formation enthalpy -41.7 kcal/mol (298 K).", "Measured on AgIO3 (Pca21): volume 15.94 Å³/atom (diffraction)."], "structure": {"cell": {"a": 5.694, "b": 5.985, "c": 17.158}, "sites": [["Ag", "8c", 0.0228, 0.21, 0.0373], ["I", "8c", 0.0089, 0.1841, 0.3347], ["O", "8c", 0.1352, 0.0914, 0.428], ["O", "8c", 0.1554, 0.5846, 0.6198], ["O", "8c", 0.2538, 0.1625, 0.7921]], "relaxed_in": "r²SCAN+rVV10", "before_relaxation": {"source": "a calculated one from the Materials Project", "space_group": "Pbca", "cell": {"a": 5.715, "b": 5.982, "c": 17.249}, "sites": [["Ag", "8c", 0.022, 0.2095, 0.0375], ["I", "8c", 0.0077, 0.1852, 0.3349], ["O", "8c", 0.1354, 0.0959, 0.4281], ["O", "8c", 0.1601, 0.5849, 0.6194], ["O", "8c", 0.249, 0.1572, 0.792]]}}, "notes_on_the_results": {"notes": ["Through its 6 O, Ag shares edges with 4 Ag and 1 I, and corners with 4 Ag (Ag–O–Ag 104 to 123°) and 4 I. Through its 3 O, I shares an edge with 1 Ag, and corners with 4 Ag.", "The strongest bonds, judged by their lengths, form layers, and the shortest contact between those is I–O at 2.77 Å.", "Another structure of this formula, one from the Materials Project in space group Pnma, lies 21 meV per atom above the crystal.", "The relaxed crystal is itself among the listed phases, one from the Materials Project, and the Materials Project or the COD lists a sample in its space group.", "No moments survive from a start with parallel spins.", "The band gap is indirect, from a point near k = (0, 0.37, 0) to Γ. The least direct gap lies at Γ. Here k is in the reciprocal axes of the conventional cell."]}, "run_times": {"relaxation_and_ground_state": ["The learned potential PET-MAD, first guess at the structure, which DFT may not use (40 atoms): 11 s on 4 vCPUs (Intel Xeon).", "Our DFT code, r²SCAN+rVV10 single point (40 atoms, 18 k-points, spin-polarised): 22 s on 16 vCPUs (Intel Xeon).", "Our DFT code, r²SCAN+rVV10 single point (40 atoms, 12 k-points): 46 s on 4 vCPUs (Intel Xeon).", "Our DFT code, r²SCAN+rVV10 relaxation, 2 runs (40 atoms): 52 s (80 k-points, 2 steps) and 81 s (18 k-points, 11 steps) on 16 vCPUs (Intel Xeon).", "Our DFT code, r²SCAN+rVV10 single point with band energies, 3 runs (40 atoms, 18 k-points): from 25 s (bands at 7 k-points) to 37 s (bands at 48 k-points) on 16 vCPUs (Intel Xeon), summing to 98 s.", "Our DFT code, r²SCAN+rVV10+SOC single point with band energies (40 atoms, 12 k-points, bands at 15 k-points): 60 s on 16 vCPUs (Intel Xeon).", "Together these used 87 vCPU-minutes."]}}